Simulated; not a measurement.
{"title": "Diffusion of Bi through IrO₂, by Ir vacancies", "series": ["Bi in conducting borides, oxides and phosphides, on a metal's site", "Guests in IrO₂, on the Ir site"], "method": "Plane-wave PAW DFT in our DFT code, in a neutral periodic cell of the ideal crystal, of fixed size, at 0 K, with no zero-point energy or spin–orbit coupling. The learned potentials PET-MAD-S 1.6 and PET-OMat-S 1.0 proposed starting structures, and give none of the values. r²SCAN relaxed them with quicker settings: a 2×2×2 k-mesh, a smearing of 0.2 eV, coarser grids, larger cores for a host's late metals, and plane waves that fade out around 390 eV. r²SCAN's energies are single points at those structures, on a 5×5×5 mesh (interpolated from a coarser one) with that cutoff at 570 eV and a search for lower electronic and magnetic states, and are extrapolated from a smearing of 0.1 eV to none. PBEsol, RPBE and optB86b-vdW gave single points on the coarse mesh, with spin only where r²SCAN has moments and with those structures stretched to each one's own lattice, and take r²SCAN's correction for the mesh.", "search": "As the barrier was high, each potential led a search of its own. In the one that is kept, the potential found 23 forms and tried 201 paths between them. Over both, r²SCAN made 45 relaxations, screened the saddles that could matter by single points, and made 42 climbing-image elastic bands, from bent starts. No saddle's vibrations were calculated. The search allows one vacancy, within 5.7 Å of the guest, and at most one host atom on a wrong site, so it leaves out clusters of vacancies. This is diffusion through the perfect lattice, while in a real film grain boundaries are often much faster.", "definitions": "The migration barrier is the highest saddle of the lowest path found on which the guest can travel without end, over the defect's lowest form. The pair has to travel as a whole, so the vacancy must also get round the guest, or leave it and come back. A binding energy is positive where the two attract. The activation energies are the highest saddle over the lone guest on its site, with and without the cost of making the vacancy, and hold at low temperature while few guests are paired. But where a vacancy costs less than the binding energy, most guests on these sites are paired in equilibrium, so the one with equilibrium vacancies counts from the pair, and equals the migration barrier. Clusters aren't allowed for. A guest that prefers another sort of site has to pay that difference too. A removed host atom goes to a reservoir at either of two limits. Each is where the host meets that pure element (face-centred cubic Ir; O₂ gas) or, if that comes first, where the other element's vacancies cost nothing. Each method has its own limits, which are named as in r²SCAN. These are outer bounds, which ignore antisites, the host's other compounds and any that the guest would form. A relaxation volume is by how much the defect would swell the crystal at a fixed shape (which the bulk modulus also assumes), and directions are on the conventional cell's three axes.", "known_errors": "Against measurements, the main method's activation energies with equilibrium vacancies, taken at a pure element's chemical potential or midway between the two and not at these records' narrower limits, were 51% off on average (2.25 eV, and at worst 101% too high, for Mo in MoSi₂) for 10 cases in TiC, ZrC, NbC, NiAl, MoSi₂, TiSi₂, CoSi₂ and TiN, and 9 were too high. That misses our mark for the values. The other functionals erred alike. The cell's size and the search's limits explain a part. The rest, which wasn't tested, is probably that real samples are off stoichiometry, and diffuse by clusters of defects or along boundaries. So diffusion in a real film may be many decades faster. The barrier wasn't checked apart from the other terms. In tests, a final mesh 1.6 times as dense moved 9 barriers by 0.01 eV on average (0.4% of their size, and 0.03 eV at most), and 21 vacancies' formation energies by 0.03 eV on average (1.4% of their size, and 0.13 eV at most). Cells of twice the size moved 14 barriers by 0.09 eV on average (3.0% of their size, and 0.39 eV at most), and 12 vacancies' formation energies by 0.07 eV on average (2.3% of their size, and 0.29 eV at most). VASP in our DFT code's place moved 7 barriers by 0.01 eV on average (0.3% of their size, and 0.02 eV at most), and 4 vacancies' formation energies by 0.01 eV on average (0.3% of their size, and 0.02 eV at most). The search can miss a lower path or form. Of 53 routes that a test searched again, twice as hard and with other potentials, 4 ended with a saddle or a resting form over 0.1 eV lower, and 2 with one that much higher, by up to 23% of the barrier. Binding energies are less sure in proportion. The denser mesh moved 7 of them by 0.03 eV on average (9% of their size, and 0.06 eV at most), and the larger cells moved 10 by 0.04 eV (10%, and 0.14 eV at most).", "host": {"name": "IrO₂", "structure": "rutile", "space_group": "P4_2/mnm (136)", "r²SCAN lattice constants, Å": [4.488, 4.488, 3.161], "r²SCAN bulk modulus, GPa": 305, "supercell": "144 sites, at least 12.69 Å from their images", "formation energy, eV per atom": {"r²SCAN": -0.95, "PBEsol": -0.88, "RPBE": -0.61, "optB86b-vdW": -0.95}, "r²SCAN mean Bader charges, e": {"Ir": 1.86, "O": -0.93}, "r²SCAN chemical potentials, in eV from the pure elements'": {"Ir-rich": {"Ir": 0.0, "O": -1.43}, "O-rich": {"Ir": -2.86, "O": 0.0}}}, "values": {"migration barrier, eV": {"r²SCAN": 4.73, "PBEsol": 4.64, "RPBE": 4.06, "optB86b-vdW": 4.48}, "vacancy's formation energy, eV": {"against pure Ir": {"r²SCAN": 3.88, "PBEsol": 2.99, "RPBE": 2.2, "optB86b-vdW": 3.08}, "Ir-rich": {"r²SCAN": 3.88, "PBEsol": 2.99, "RPBE": 2.2, "optB86b-vdW": 3.08}, "O-rich": {"r²SCAN": 1.02, "PBEsol": 0.34, "RPBE": 0.38, "optB86b-vdW": 0.24}}, "activation energy with equilibrium vacancies, eV": {"Ir-rich": {"r²SCAN": 8.06, "PBEsol": 7.01, "RPBE": 5.85, "optB86b-vdW": 6.93}, "O-rich": {"r²SCAN": 5.2, "PBEsol": 4.64, "RPBE": 4.06, "optB86b-vdW": 4.48}}, "binding energy of the lowest pair, eV": {"r²SCAN": 0.56, "PBEsol": 0.63, "RPBE": 0.41, "optB86b-vdW": 0.62}, "activation energy at a fixed concentration of vacancies, eV": {"r²SCAN": 4.18, "PBEsol": 4.02, "RPBE": 3.65, "optB86b-vdW": 3.85}, "r²SCAN binding energy of a pair 5.49 Å apart, partly with the quicker settings, eV": 0.03, "the path's highest hop that moves the guest": {"in which": "the guest moves 4.38 Å", "its top over the lowest pair, eV": {"r²SCAN": 2.91, "PBEsol": 2.68, "RPBE": 2.37, "optB86b-vdW": 2.62}}, "directions": "That barrier is for travel along [1 1 0] or any equivalent. A vacancy that goes further than 5.7 Å from the guest wasn't tried, and might open more directions at that barrier.", "migration barrier in all three dimensions (an upper bound), eV": {"r²SCAN": 4.9, "PBEsol": 4.69, "RPBE": 4.07, "optB86b-vdW": 4.55}, "agreement": "r²SCAN, PBEsol, RPBE and optB86b-vdW put the migration barrier from 4.06 to 4.73 eV, a spread of 14% of r²SCAN's value."}, "rates": {"about": "Each is log₁₀ of a rate in s⁻¹, as ν exp(−E/kT) with that functional's energy. ν is 6.1 THz, the frequency in a sine-shaped well of the limiting hop's r²SCAN height, length and mass. That leaves out the entropy and the number of equivalent hops, which can add two or more decades, and an error of 0.1 eV is 0.75 decades at 400 °C.", "one pair's passages over the highest saddle": {"100 °C": {"r²SCAN": -51.2, "PBEsol": -49.9, "RPBE": -42.0, "optB86b-vdW": -47.7}, "400 °C": {"r²SCAN": -22.7, "PBEsol": -22.0, "RPBE": -17.6, "optB86b-vdW": -20.7}, "800 °C": {"r²SCAN": -9.4, "PBEsol": -9.0, "RPBE": -6.3, "optB86b-vdW": -8.2}}}, "the lowest form, in r²SCAN": {"form": "The guest is on a site of Ir, 0.42 Å from its centre. Empty site: Ir (3.1 Å from the guest).", "guest's nearest atoms' distances, Å": {"O": [2.08, 2.11, 2.12, 2.12, 2.24, 2.35]}, "guest's Bader charge, e": 2.38, "guest's Bader volume, Å³": 13.5, "guest's moment, μB": 0.0, "relaxation volume, Å³": 4.2, "atoms around the guest (x y z from it, Å)": "O -0.68 0.68 1.84; O -0.65 0.66 -1.90; O -1.10 -1.81 -0.12; O 1.82 1.10 -0.12; O 1.14 -1.14 1.56; O 1.12 -1.12 -1.74; O -2.74 1.00 -0.20; O -1.01 2.74 -0.20; Ir 0.29 -0.29 3.10; Ir -2.02 2.02 -1.70; Ir 0.29 -0.29 -3.31"}, "the highest saddle, in r²SCAN": {"on a hop in which": "an atom of Ir moves 1.79 Å", "that atom's nearest atoms' distances, Å": {"O": [1.78, 1.89, 1.89, 2.19]}, "guest's nearest atoms' distances, Å": {"O": [2.09, 2.11, 2.12, 2.12, 2.21, 2.3, 2.65]}, "guest's Bader charge, e": 2.43, "guest's Bader volume, Å³": 13.1, "guest's moment, μB": 0.01, "relaxation volume, Å³": 11.1, "atoms around the guest (x y z from it, Å)": "O -0.71 0.75 1.82; O -1.19 -1.74 -0.10; O 1.74 1.20 -0.10; O -0.58 0.80 -1.88; O 1.10 -1.07 1.58; O 1.08 -1.06 -1.73; O -2.46 0.95 -0.19; O -1.07 2.90 -0.19; Ir 0.24 -0.22 3.11; Ir 0.25 -0.21 -3.30; Ir -1.98 2.13 -1.71"}, "path": {"about": "Energies here are r²SCAN's with the quicker settings, over form A, which is the lowest with the final ones. These hops can be repeated without end, and each round advances the guest by 3.17 Å along [1 1 0] on average.", "forms": {"A": {"energy, eV": 0.0, "form": "The guest is on a site of Ir, 0.42 Å from its centre. Empty site: Ir (3.1 Å from the guest)."}, "B": {"energy, eV": 4.34, "form": "The guest is on a site of Ir, 0.38 Å from its centre. Empty or shared sites: O (3.1 Å from the guest), Ir (3.2 Å from the guest), Ir (4.2 Å from the guest). An atom of O (2.4 Å from the guest) lies off the sites, 1.85 Å from an atom of Ir. An atom of Ir (4.2 Å from the guest) lies off the sites, 1.85 Å from an atom of O."}, "C": {"energy, eV": 2.51, "form": "The guest is on a site of Ir, 0.25 Å from its centre. Empty or shared sites: Ir (3.3 Å from the guest), Ir (4.3 Å from the guest). An atom of Ir (3.6 Å from the guest) lies off the sites, 1.85 Å from an atom of O."}, "D": {"energy, eV": 0.49, "form": "The guest is on a site of Ir, 0.06 Å from its centre. Empty site: Ir (4.4 Å from the guest)."}}, "hops": [{"from": "A", "to": "B", "in which": "an atom of Ir moves 1.79 Å", "top, eV": 4.77}, {"from": "B", "to": "C", "in which": "an atom of Ir moves 1.67 Å", "top, eV": 4.73}, {"from": "C", "to": "D", "in which": "an atom of Ir moves 1.29 Å", "top, eV": 3.45}, {"from": "D", "to": "D", "in which": "the guest moves 4.38 Å", "top, eV": 2.92}, {"from": "D", "to": "C", "in which": "an atom of Ir moves 1.29 Å", "top, eV": 3.45}, {"from": "C", "to": "B", "in which": "an atom of Ir moves 1.67 Å", "top, eV": 4.73}, {"from": "B", "to": "A", "in which": "an atom of Ir moves 1.79 Å", "top, eV": 4.77}]}, "run_times": ["r²SCAN relaxation of the perfect supercell, in our DFT code (144 atoms): 59 s on 16 vCPUs (AMD EPYC).", "r²SCAN single points at the full cutoff, on the fine mesh with a search for lower electronic states, and on the coarse mesh, in our DFT code, 2 runs (143 to 144 atoms): 539 to 2,387 s each on 32 vCPUs (AMD EPYC).", "single points in PBEsol, RPBE, optB86b-vdW, in our DFT code, 2 runs (143 to 144 atoms): 159 to 240 s each on 8 vCPUs (AMD EPYC).", "relaxations of a reference crystal or molecule in each functional, in our DFT code, 8 runs (1 to 6 atoms): 8 to 101 s each on 8 vCPUs (AMD EPYC, AMD EPYC 9755).", "a search for forms and paths with the learned potential PET-MAD-S 1.6, which only proposes structures (143 atoms): 3,186 s on 8 vCPUs (Intel Xeon).", "a stretch of the search for the lowest path, which is many r²SCAN relaxations and elastic bands, in our DFT code, 2 runs (143 atoms): 563 to 958 s each on one H100.", "a search for forms and paths with the learned potential PET-OMat-S 1.0, which only proposes structures (143 atoms): 3,367 s on 8 vCPUs (Intel Xeon).", "r²SCAN single points at the full cutoff, on the fine mesh with a search for lower electronic states, and on the coarse mesh, in our DFT code, 7 runs (143 to 144 atoms): 49 to 160 s each on one H100.", "single points in PBEsol, RPBE, optB86b-vdW, in our DFT code, 2 runs (143 to 144 atoms): 20 to 145 s each on one H100.", "a search for single sites' forms with the learned potential PET-MAD-S 1.6, which only proposes structures, 2 runs (143 to 144 atoms): 146 to 1,328 s each on 4 vCPUs (AMD EPYC, Intel Xeon).", "r²SCAN relaxations of one site, in our DFT code, 2 runs (143 to 144 atoms): 71 to 89 s each on 8 vCPUs (AMD EPYC, AMD EPYC 9755)."]}